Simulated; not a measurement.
{"formula": "WMo3Te2Se2S4", "space_group": "P3m1", "property": "lattice thermal conductivity", "of": {"temperature_K": 300}, "method": {"name": "the phonons' Boltzmann equation with three-phonon, four-phonon and isotope scattering but none by electrons, and wave-like tunnelling between branches, on forces from r²SCAN+rVV10", "program": "The DFT code, phono3py 4.13 and FourPhonon 1.3, with our own scripts for the force constants", "known_error": "In our test of r²SCAN+rVV10 near 300 K on 14 crystals of layers or chains, and none of molecules, it was typically a factor of 1.4 from the measured value, and mostly too high. None of those was a metal or a magnet, or held hydrogen."}, "notes": ["W and Mo are ordered here on sites with like surroundings, over which a real sample may mix them at random. The conductivity is the ordered model's. Scattering by disorder is left out, so the disordered alloy's may be several times lower, above all where it mixes unlike masses.", "The conductivity is a mean over directions, for the perfect lattice as it is at 0 K, whether or not that survives to this temperature.", "The force constants were fitted to the forces in 118 randomly displaced supercells, without the long-range forces of Born charges, which need a gap.", "Across weak bonds the value is the least sure: in three layered crystals, other random supercells moved it by 11 to 24%, and the ratio of the best direction to the worst by up to 37%.", "The strongest bonds set the cubic forces' share, which says little of a loosely held atom.", "The carriers' medians are weighted by the heat that each mode carries, and that of the free path needn't be the product of the other two. These medians follow whichever modes still carry the heat, so more scattering can raise them.", "The carriers' speed along a direction is only its part that way, and the figures that name no direction are of the mean.", "Branches are counted from the lowest at each wavevector.", "The phonons' mesh has 675 wavevectors, and a listed mode's share of the heat is that of all its equivalent wavevectors together. The modes nearest Γ also stand for the longer waves that the mesh misses, so their shares, and those of the lowest frequencies, depend on the mesh.", "The grains' walls are taken to scatter every phonon. The values by axis within one grain include tunnelling.", "An element's sites are numbered in the order in which the structure lists them.", "The heat capacity and the diffusivity too are the vibrations' alone.", "The supercells' electrons are smeared by 0.2 eV, which weakens any anomaly that comes from the Fermi surface.", "Wavevectors q are in the reciprocal axes of the conventional cell.", "The values leave out spin–orbit coupling."], "caution": "Some of these results are doubtful; see the notes after them.", "values": {"conductivity_W_per_m_K": 40, "conductivity_by_axis_W_per_m_K": {"a": 60, "b": 60, "c": 0.9}, "isotopically_pure_conductivity_W_per_m_K": 47, "conductivity_in_100_nm_grains_W_per_m_K": 17, "conductivity_by_axis_within_one_100_nm_grain_W_per_m_K": {"a": 25, "b": 25, "c": 0.28}, "frequency_below_which_heat_is_carried_in_100_nm_grains_cm-1": {"50%": 99, "90%": 152}, "percent_of_heat_by_the_lowest_three_branches_in_100_nm_grains": 18, "lattice_thermal_diffusivity_mm2_per_s": 22, "isochoric_heat_capacity_MJ_per_m3_K": 1.81, "heat_carriers": {"median_free_path_nm": 170, "median_speed_km_per_s": 2.8, "median_lifetime_ps": 39, "percent_of_heat_capacity_that_carries_half_the_heat": 4.5}, "heat_carriers_along_the_best_direction": {"median_speed_km_per_s": 2.4, "median_lifetime_ps": 39, "percent_of_heat_capacity_that_carries_half_the_heat": 2.7}, "heat_carriers_along_the_worst_direction": {"median_speed_km_per_s": 1.3, "median_lifetime_ps": 110, "percent_of_heat_capacity_that_carries_half_the_heat": 0.05}, "frequency_below_which_heat_is_carried_cm-1": {"50%": 86, "90%": 136}, "percent_of_heat_by_frequency_cm-1": {"0 to 40": 13, "40 to 60": 15, "60 to 80": 16, "80 to 100": 18, "100 to 120": 15, "120 to 140": 14, "140 to 160": 6, "over 160": 4}, "percent_of_heat_by_branch": {"1": 5, "2": 7, "3": 7, "4": 7, "5": 9, "6": 7, "7 to 36": 58}, "modes_that_carry_the_most_heat": [{"branch": 8, "at": "q = (1/15, 0, 0)", "equivalent_wavevectors": 6, "frequency_cm-1": 40, "speed_km_per_s": 4.4, "lifetime_ps": 84, "percent_of_heat": 1.4}, {"branch": 10, "at": "q = (2/15, 1/15, 1/3)", "equivalent_wavevectors": 12, "frequency_cm-1": 99, "speed_km_per_s": 3.7, "lifetime_ps": 72, "percent_of_heat": 1.1}, {"branch": 10, "at": "q = (2/15, 1/15, 0)", "equivalent_wavevectors": 12, "frequency_cm-1": 99, "speed_km_per_s": 3.7, "lifetime_ps": 70, "percent_of_heat": 1.1}, {"branch": 10, "at": "q = (1/15, 2/15, 1/3)", "equivalent_wavevectors": 12, "frequency_cm-1": 99, "speed_km_per_s": 3.7, "lifetime_ps": 66, "percent_of_heat": 1.0}, {"branch": 12, "at": "q = (1/15, 1/15, 1/3)", "equivalent_wavevectors": 12, "frequency_cm-1": 83, "speed_km_per_s": 5.3, "lifetime_ps": 35, "percent_of_heat": 1.0}, {"branch": 9, "at": "q = (1/15, 0, 1/3)", "equivalent_wavevectors": 6, "frequency_cm-1": 43, "speed_km_per_s": 4.3, "lifetime_ps": 110, "percent_of_heat": 1.0}, {"branch": 2, "at": "q = (1/15, 0, 0)", "equivalent_wavevectors": 6, "frequency_cm-1": 26, "speed_km_per_s": 3.1, "lifetime_ps": 120, "percent_of_heat": 0.9}, {"branch": 8, "at": "q = (1/15, 0, 1/3)", "equivalent_wavevectors": 6, "frequency_cm-1": 40, "speed_km_per_s": 3.9, "lifetime_ps": 80, "percent_of_heat": 0.9}], "heat_capacity_weighted_anharmonic_linewidth_percent_of_frequency": 0.3, "cubic_forces_at_classical_thermal_displacements_percent_of_harmonic": 12, "four_phonon_percent_of_heat_carrying_phonons_scattering": 3, "tunnelling_percent_of_conductivity": 0}, "structure": {"cell": {"a": 3.286, "c": 26.172}, "sites": [["W", "1a", 0, 0, 0], ["Mo", "1a", 0, 0, 0.4852], ["Mo", "1b", "1/3", "2/3", 0.243], ["Mo", "1b", "1/3", "2/3", 0.7419], ["Te", "1a", 0, 0, 0.6694], ["Te", "1a", 0, 0, 0.8145], ["Se", "1a", 0, 0, 0.1795], ["Se", "1a", 0, 0, 0.3066], ["S", "1b", "1/3", "2/3", 0.0583], ["S", "1b", "1/3", "2/3", 0.4271], ["S", "1b", "1/3", "2/3", 0.5433], ["S", "1b", "1/3", "2/3", 0.9417]], "relaxed_in": "r²SCAN+rVV10", "starting_structure": "a calculated one from the Alexandria database"}, "ground_state": {"method": "r²SCAN+rVV10", "program": "dft", "energy_above_hull_meV_per_atom": 58, "magnetic_order": "none"}, "notes_on_the_results": {"notes": ["In r²SCAN+rVV10 the crystal has no gap, or one of under 0.1 eV. Heat that electrons carry, which is most of a good metal's, is left out, and so is their scattering of phonons. In our test, InAs, InSb and black phosphorus, whose calculated gaps are under 0.1 eV, came within 13% of their measured conductivities. Cu, TiC and θ-TaN came within 15% of the lattice's part in published calculations that have that scattering, but W was 4 times as high. Al was about 2 to 3.5 times as high as published even without it. TiN, HfN, TaC and NbC, which were checked for their high values, were 4 to 9 times as high as published lattice parts.", "The conductivity would be 4% higher without four-phonon scattering, and 22% lower in the relaxation-time approximation.", "Our own correction for the longest sound waves, which phono3py's mesh samples poorly, gives 4% of the conductivity.", "By the fitted force constants, the lowest optical mode at Γ is 16 cm⁻¹, moving the atoms mostly perpendicular to c, with 35% of its kinetic energy on Te (18% on Te1 and 17% on Te2), 32% on Mo (19% on Mo2 and 13% on Mo3) and 32% on Se (16% on Se1 and 16% on Se2); and the lowest mode of the waves that double the cell, at A, is 9 cm⁻¹, moving the atoms mostly perpendicular to c, with 42% of its kinetic energy on Te (21% on Te2 and 21% on Te1), 24% on W, 21% on Mo (16% on Mo3) and 11% on S. Under 40 cm⁻¹ the fit can be off by tens of cm⁻¹, and can hide a weak instability. A mode can be low because its atoms are heavy, so these shares needn't show which atom is held most loosely.", "In its harmonic spectrum, by frozen waves, a mode at Γ or on the zone's boundary is too soft, beside the calculation's noise, to be sure of its frequency or that it's real.", "The remaining notes are on the crystal's structure and ground state.", "The ground state's bands, in r²SCAN+rVV10, touch or overlap only slightly, and that functional can close a real gap."]}, "run_times": {"this_property": ["Drawing of randomly displaced supercells: 2 s on 4 vCPUs (AMD EPYC).", "r²SCAN+rVV10 single point, 122 runs: from 14 s (36 atoms, 25 k-points) to 89 s (60 atoms, 48 k-points) on 16 vCPUs, summing to 56 min.", "phono3py and FourPhonon, phonon Boltzmann transport with three-phonon scattering and randomly sampled four-phonon processes, after a fit of force constants to given forces (12 atoms, 675 three-phonon q-points): 5.2 min on 16 vCPUs (AMD EPYC).", "Together these used 16 vCPU-hours."]}}